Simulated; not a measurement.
{"formula": "MgMnCr4Se8", "space_group": "F-43m", "property": "band gap", "method": {"name": "HSE06, without phonons or spin–orbit coupling", "program": "dft", "known_error": "In our tests on 44 magnetic insulators of 3d metals, HSE06 missed the measured gap, mostly an edge of absorption, by 0.7 eV on average, and was usually too wide."}, "notes": ["The least direct gap is taken within one spin.", "HSE06's band edges were sought on its k-mesh, at points where the ground state's bands lie at or near their edges, and where its own levels pointed to a narrower gap. So a place that symmetry doesn't fix is usually taken from those bands, and is only rough.", "HSE06 can open a false gap in a magnetic chalcogenide, pnictide or intermetallic compound of V, Cr, Fe, Co or Ni that is really a metal, or make a real gap far too wide: in one of our tests three times the measured one.", "Coordinates of k are in the reciprocal axes of the conventional cell.", "The remaining notes are on the crystal's structure and ground state.", "r²SCAN can choose the wrong magnetic order, or give one to a crystal that really has none."], "caution": "The crystal's structure or ground state is in some doubt; see the notes after the results.", "structure": {"cell": {"a": 10.688}, "sites": [["Mg", "4a", 0, 0, 0], ["Mn", "4c", 0.25, 0.25, 0.25], ["Cr", "16e", 0.6253, 0.6253, 0.6253], ["Se", "16e", 0.3859, 0.3859, 0.3859], ["Se", "16e", 0.8628, 0.8628, 0.8628]], "relaxed_in": "r²SCAN", "starting_structure": "a guess, made by putting other elements into another crystal's structure, and relaxing or resizing it with learned potentials"}, "values": {"band_gap_eV": 1.28, "gap_type": "indirect", "valence_top_at": "Γ", "conduction_bottom_at": "X", "least_direct_gap_eV": 1.91, "least_direct_gap_at": "near k = (0.76, 0, 0)"}, "ground_state": {"method": "r²SCAN", "program": "dft", "energy_above_hull_meV_per_atom": 0, "band_gap_eV": 0.85, "magnetic_order": "ferromagnetic"}, "notes_on_the_results": {"notes": ["Both edges belong to the majority spin.", "The remaining notes are on the crystal's structure and ground state.", "The gap depends on the magnetic order: on the k-points of the final runs in r²SCAN, an order with opposed spins at +14.4 meV per Mn or Cr atom has a gap about 0.4 eV wider than the given order's."]}, "run_times": {"this_property": ["HSE06 single point with band energies (14 atoms, 3×3×3 k-mesh, bands at 4 k-points, spin-polarised): 92 s on 16 vCPUs (AMD EPYC).", "PBEsol+U single point, 6 runs (14 atoms, 2×2×2 k-mesh, spin-polarised): 8 to 16 s each on 4 vCPUs (AMD EPYC), summing to 74 s.", "PBEsol+U search for the lowest filling of the orbitals (14 atoms, 2×2×2 k-mesh, spin-polarised, light settings): 10 s on 4 vCPUs (AMD EPYC).", "HSE06 single point with band energies (14 atoms, 3×3×3 k-mesh, bands at 4 k-points, spin-polarised): 2.3 min on 16 vCPUs (AMD EPYC).", "Together these used 67 vCPU-minutes."]}}